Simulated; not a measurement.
{"formula": "Ba2MgPt3Sb4", "space_group": "P-4m2", "property": "electric field gradients and quadrupole couplings", "method": {"name": "r²SCAN+rVV10", "program": "dft", "known_error": "These runs use's own PAW data, which differ from the ground state's."}, "notes": ["The gradients are for atoms at rest. Vzz is the tensor's principal value of largest size. A coupling is the size of eQVzz/h, for the isotope's tabulated quadrupole moment Q (Stone, IAEA, INDC(NDS)-0833, 2021). A site's number counts its element's sites in the structure's order.", "Spin–orbit coupling is left out, which can move the gradients at and beside Pt and Sb. In our tests it moved some heavy elements' by next to nothing, and Bi's in Bi₂Se₃ by over half."], "caution": "Some of these results are doubtful; see the notes after them.", "structure": {"cell": {"a": 4.725, "c": 11.087}, "sites": [["Ba", "2g", 0, 0.5, 0.2549], ["Mg", "1a", 0, 0, 0], ["Pt", "1b", 0.5, 0.5, 0], ["Pt", "2g", 0, 0.5, 0.6166], ["Sb", "1c", 0.5, 0.5, 0.5], ["Sb", "1d", 0, 0, 0.5], ["Sb", "2g", 0, 0.5, 0.8611]], "relaxed_in": "r²SCAN+rVV10", "starting_structure": "a calculated one from the Alexandria database"}, "values": {"sites": {"Ba": {"Vzz_1e21_V_per_m2": 3.46, "asymmetry": 0.77, "isotope": "137Ba", "quadrupole_coupling_size_MHz": 19.7, "highest_NQR_line_MHz": 10.8}, "Mg": {"Vzz_1e21_V_per_m2": -0.5, "asymmetry": 0.0, "isotope": "25Mg", "quadrupole_coupling_size_MHz": 2.39, "highest_NQR_line_MHz": 0.717}, "Pt1": {"Vzz_1e21_V_per_m2": -2.88, "asymmetry": 0.0, "Vzz_axis": "along c"}, "Pt2": {"Vzz_1e21_V_per_m2": -7.83, "asymmetry": 0.28, "Vzz_axis": "along c (towards a neighbouring Sb)"}, "Sb1": {"Vzz_1e21_V_per_m2": -19.0, "asymmetry": 0.0, "isotope": "121Sb", "quadrupole_coupling_size_MHz": 250, "highest_NQR_line_MHz": 74.9}, "Sb2": {"Vzz_1e21_V_per_m2": -18.7, "asymmetry": 0.0, "isotope": "121Sb", "quadrupole_coupling_size_MHz": 245, "highest_NQR_line_MHz": 73.5}, "Sb3": {"Vzz_1e21_V_per_m2": -14.3, "asymmetry": 0.29, "isotope": "121Sb", "quadrupole_coupling_size_MHz": 188, "highest_NQR_line_MHz": 55.6}}}, "ground_state": {"method": "r²SCAN+rVV10", "program": "dft", "energy_above_hull_meV_per_atom": 32, "magnetic_order": "none"}, "notes_on_the_results": {"notes": ["By Löwdin's projections in the DFT code, Pt1's d orbitals hold 9.22 electrons, and dxy + dx²−y² − (dxz + dyz)/2 − dz² is +0.06, with z along the axis of Vzz; Pt2's d orbitals hold 9.07 electrons, and dxy + dx²−y² − (dxz + dyz)/2 − dz² is −0.05, with z along the axis of Vzz. These counts move charge from anions to cations, so they compare only between sites with like neighbours, and to about 0.03 electron. A positive imbalance makes Vzz more positive, but uneven p orbitals, which aren't counted, often outweigh it.", "The gradient at Pt1 and Pt2 is what is left of large parts that cancel.", "At Ba, Mg, Sb1, Sb2 and Sb3, a coarser mesh of k-points may change the gradient by up to a quarter, or by 0.04 × 10²¹ V/m² where it is small.", "We haven't compared a gradient at Pt1 and Pt2 with measurement, so the known error doesn't cover it."]}, "run_times": {"this_property": ["r²SCAN+rVV10 single point with electric field gradients (10 atoms, 1,620 k-points): 1.9 min on 4 vCPUs (Intel Xeon).", "r²SCAN+rVV10 single point with electric field gradients on a coarser k-mesh as a check (10 atoms, 768 k-points): 2.1 min on 4 vCPUs (Intel Xeon).", "r²SCAN+rVV10 single point (10 atoms, 384 k-points): 42 s on 4 vCPUs (AMD EPYC).", "Together these used 19 vCPU-minutes."]}}